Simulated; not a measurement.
{"formula": "TbAuSn", "space_group": "P6_3mc", "property": "Seebeck coefficient against doping and temperature", "of": {"carriers": "holes"}, "method": {"name": "Boltzmann equation at a constant relaxation time, on HSE06's bands without spin–orbit coupling, as our own script fitted them to its levels and r²SCAN's", "program": "Our DFT code and BoltzTraP2 26.3.1", "known_error": "In our tests on five undoped semimetals at 300 K, it had the wrong sign in two, and missed the measured coefficients by 8 to 79 μV/K, while it gave another, Fe₂VAl, a false gap of about 1 eV. In later tests with our DFT code on ScAs and WSi₂, whose bands overlap by over 1 eV, it had the right signs, and missed their small coefficients by up to 7 μV/K. Our only test on a doped crystal whose bands overlap by over 0.1 eV in r²SCAN was Cu₃SbSe₄, which is really a semiconductor, and there it missed measured coefficients by up to 370 μV/K. Those tests were with spin–orbit coupling."}, "notes": ["Each mass is that of one parabolic band with as many holes and the same conductivity or Seebeck coefficient. Those are of the holes alone, and count the undoped crystal's own among them. The Seebeck mass is null where no such band was found.", "The values without an axis are for grains of all orientations side by side.", "While one sign of carrier conducts, the coefficient depends on how the relaxation time changes with energy, and not on its length. The second set of values has scattering in proportion to the density of states, which in doped crystals missed measurements by more, nearly always falling short, and sometimes had the wrong sign. Among undoped semimetals it had the measured sign in CoSi, NbP, NbAs, TaAs and ScAs, but on r²SCAN's bands not in Fe₂VAl.", "Doping only moves the Fermi level in the static crystal's bands, which is crude at 10²¹ per cm³. Phonon drag and polarons are left out, and whether the crystal can be so doped or so heated isn't calculated.", "The remaining notes are on the crystal's structure and ground state.", "A real form can lie above another if it is made at high pressure or temperature. DFT can also misrank two forms, as r²SCAN puts rutile above anatase, and hcp Co above bcc.", "Tb is calculated as trivalent, with its 4f electrons held in the core, so their moment and levels are left out. Its PAW file is pslibrary's, regenerated with an added f projector that was set by agreement with VASP.", "The ground state's values with spin–orbit coupling are our DFT code's without it, plus the changes that VASP finds in r²SCAN, since our DFT code can't add it with our PAW files that hold 4f electrons in the core."], "caution": "Some of these results are doubtful; see the notes after them.", "values": {"net_doping_per_cm3": [1e+18, 1e+19, 1e+20, 1e+21], "seebeck_coefficient_microvolt_per_K": {"300 K": [-14, -14, -11, 2], "600 K": [-20, -19, -12, 11], "900 K": [-19, -19, -12, 22]}, "seebeck_coefficient_with_scattering_by_density_of_states_microvolt_per_K": {"300 K": [58, 59, 73, -35], "600 K": [94, 93, 85, -47], "900 K": [81, 80, 70, -49]}, "seebeck_coefficient_by_axis_microvolt_per_K": {"a": {"300 K": [-12, -12, -9, -2], "600 K": [-15, -15, -9, 4], "900 K": [-13, -13, -7, 13]}, "c": {"300 K": [-26, -26, -20, 18], "600 K": [-43, -42, -31, 40], "900 K": [-52, -51, -37, 59]}}, "conductivity_over_relaxation_time_1e18_per_ohm_m_s": {"300 K": [56, 56, 53, 80], "600 K": [57, 57, 55, 80], "900 K": [60, 60, 59, 80]}, "conductivity_over_relaxation_time_by_axis_1e18_per_ohm_m_s": {"a": {"300 K": [71, 71, 69, 97], "600 K": [73, 73, 71, 97], "900 K": [76, 76, 75, 97]}, "c": {"300 K": [24, 24, 23, 45], "600 K": [26, 26, 24, 46], "900 K": [28, 28, 27, 47]}}, "undoped_seebeck_coefficient_microvolt_per_K": {"300 K": -14, "600 K": -20, "900 K": -19}, "undoped_seebeck_coefficient_with_scattering_by_density_of_states_microvolt_per_K": {"300 K": 58, "600 K": 94, "900 K": 81}, "undoped_seebeck_coefficient_by_axis_microvolt_per_K": {"a": {"300 K": -12, "600 K": -16, "900 K": -13}, "c": {"300 K": -26, "600 K": -43, "900 K": -52}}, "undoped_conductivity_over_relaxation_time_1e18_per_ohm_m_s": {"300 K": 56, "600 K": 57, "900 K": 60}, "undoped_conductivity_over_relaxation_time_by_axis_1e18_per_ohm_m_s": {"a": {"300 K": 71, "600 K": 73, "900 K": 76}, "c": {"300 K": 24, "600 K": 26, "900 K": 28}}, "undoped_carriers_of_each_sign_per_cm3": {"300 K": 2.2e+20, "600 K": 2.5e+20, "900 K": 2.8e+20}, "fermi_level_below_the_valence_band_top_eV": {"300 K": [0.72, 0.73, 0.75, 1.28], "600 K": [0.75, 0.75, 0.78, 1.27], "900 K": [0.78, 0.79, 0.81, 1.24]}, "conductivity_mass_in_electron_masses": {"300 K": [0.15, 0.15, 0.16, 0.35], "600 K": [0.16, 0.16, 0.16, 0.35], "900 K": [0.17, 0.17, 0.18, 0.35]}, "seebeck_mass_in_electron_masses": {"300 K": [0.17, 0.17, 0.17, null], "600 K": [0.17, 0.17, 0.17, 0.18], "900 K": [0.17, 0.17, 0.18, 0.25]}, "highest_power_factor_over_relaxation_time_1e10_W_per_m_K2_s": {"300 K": 0.65, "600 K": 1.7, "900 K": 3.8}, "doping_at_that_power_factor_per_cm3": {"300 K": 4e+20, "600 K": 5e+20, "900 K": 1e+21}, "seebeck_coefficient_at_that_power_factor_microvolt_per_K": {"300 K": 10, "600 K": 16, "900 K": 22}, "overlap_of_these_bands_eV": 0.82}, "structure": {"cell": {"a": 4.673, "c": 7.479}, "sites": [["Tb", "2a", 0, 0, 0], ["Au", "2b", "1/3", "2/3", 0.1701], ["Sn", "2b", "1/3", "2/3", 0.7741]], "relaxed_in": "r²SCAN", "starting_structure": "a calculated one from the Materials Project"}, "ground_state": {"method": "r²SCAN", "program": "our DFT code", "energy_above_hull_meV_per_atom": 52, "magnetic_order_without_4f_moments": "none"}, "notes_on_the_results": {"notes": ["The bands are r²SCAN's, corrected by a fit to HSE06's own levels at 78 k-points. Near the edges the fit misses a point that is left out of it by about 18 meV, on average.", "The bands have an overlap of 0.82 eV, against an overlap of 0.71 eV in r²SCAN. A narrow gap or an overlap can change much with the method, and these results with it. The 4f electrons of Tb are held in the core. That leaves out their moments, which would scatter the carriers, and their levels, which may lie in the gap and trap them.", "Within 0.3 eV of their top, the valence bands have maxima at a point near k = (0, 0, 0.12) (2 valleys, shared by 2 bands). Here k is in the reciprocal axes of the conventional cell. Valleys with a barrier of under 15 meV between them count as one.", "These bands leave out spin–orbit coupling, which our DFT code can't give with the PAW files that we made to hold 4f in the core. It would change the coefficient wherever it splits or moves a band's edge, and may well split the holes', which several bands share. In VASP's r²SCAN, the bands have an overlap of 0.71 eV with it, and an overlap of 0.70 eV without.", "BoltzTraP2 interpolated the bands from 667 k-points that symmetry leaves distinct, and misses further points in and around the overlap by about 4 meV.", "If the real crystal has a gap, even HSE06 may leave it too narrow or closed, since the structure was relaxed without one, which can move the bonds that set it.", "The undoped crystal's own electrons and holes change the coefficient by 10 μV/K or more up to 10²⁰ per cm³ at 300 K, up to 10²⁰ at 600 K and up to 10²⁰ at 900 K, and the second set's often at heavier doping and lower temperature too. Those values, of which some even have their sign reversed, hang on the overlap, and on giving electrons and holes the same relaxation time.", "The undoped values hang on the overlap, and the coefficient above all on the assumption that electrons and holes have the same relaxation time. At 300, 600 and 900 K the two sets disagree even in its sign, so the bands alone don't settle it.", "The highest power factor is sought among the dopings of 10¹⁷ to 10²¹ per cm³ that give the coefficient the carriers' own sign, and leave the Fermi level within 0.5 eV of the overlap. At 900 K it is still rising at one of those limits. At 300, 600 and 900 K its coefficient is under 100 μV/K in size, so the carriers' own conduction of heat would leave a poor thermoelectric.", "The remaining notes are on the crystal's structure and ground state.", "The crystal lies 52 meV per atom above another structure of this formula, one built by analogy with a form of GdAuSn, in space group F-43m."]}, "run_times": {"this_property": ["Our DFT code, r²SCAN single point with band energies, 5 runs (6 atoms, 486 k-points): from 14 s (bands at 10 k-points) to 29 s (bands at 179 k-points) on 4 vCPUs (Intel Xeon), summing to 92 s.", "Our DFT code, r²SCAN single point with band energies, 2 runs (6 atoms, 486 k-points): 8 s (bands at 247 k-points) and 13 s (bands at 246 k-points) on 16 vCPUs.", "Gaussian-process model of a hybrid's correction to the bands, 4 runs: 2 s each on 4 vCPUs (Intel Xeon), summing to 8 s.", "Our DFT code, HSE06 single point with band energies, 3 runs (6 atoms, 75 k-points, light settings): from 3.0 min (bands at 20 k-points) to 4.9 min (bands at 28 k-points) on 16 vCPUs (Intel Xeon), summing to 11 min.", "BoltzTraP2, band interpolation and Boltzmann transport (6 atoms, 11 bands, 667 irreducible k-points): 28 s on 4 vCPUs (Intel Xeon).", "BoltzTraP2, band interpolation and search for valleys (6 atoms, 11 bands, 667 irreducible k-points): 23 s on 4 vCPUs (Intel Xeon).", "Together these used 3.2 vCPU-hours."]}}